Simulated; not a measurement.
{"property": "binding of a point defect to a dislocation", "host": "ZnTe", "host_structure": "zinc-blende", "dislocation": "perfect screw dislocation", "burgers_vector": "1/2⟨110⟩, 4.32 Å long", "line": "⟨110⟩", "form": "another bonding, which relaxed from the start 'glide set, reconstructed with a double period'", "defect": "Cd in place of Zn", "series": ["Substitutes for Zn, and its vacancy, at the perfect screw dislocation (glide set) in ZnTe, by defect", "Cd in place of Zn at the dislocations of ZnTe, by dislocation"], "definition": "The defect's energy in the perfect crystal less that at its best place found at the core, each over the same cell without it, so that a positive value means attraction. The defect is defined by the atoms added and removed, and may take any shape. The main value has the Fermi level at the middle of each method's own gap, and on each side the charge that HSE06 makes stable there, among those found. The cores' own bands keep their filling.", "cell": "A periodic cell of 576 atoms, 17.3 Å long along the line, has two straight dislocations of opposite sign. Each lies 21 Å from the nearest other, and the cell was strained to cancel its mean stress, except along the line. They were begun undissociated, and the cell is too small for widely split partials. One dislocation takes the defect.", "method": "Plane-wave PAW DFT in our DFT code, at 0 K, with no vibrations or spin–orbit coupling. Every run has a cutoff of 330 eV (the middle of its fade, and below the program's default for many elements), with our DFT code's larger frozen core for Te, and Gaussian smearing of 0.01 eV. r²SCAN relaxed the structures, at its own lattice. The values in HSE06 and a dielectric-dependent r²SCAN hybrid (12.7% exact exchange, which is 1/ε∞ in r²SCAN) are single points on those. Each supercell's energy follows our DFT code's search for lower electronic states, magnetic ones included. The reference is a perfect supercell of 576 atoms with the same length along the line. Forces are under 0.02 eV/Å, at the k-point (¼, ¼, ¼). Charged cells have Kumagai and Oba's correction, with r²SCAN's static permittivity (a mean of 10.5), and the two cells are aligned by the potential at the atoms farthest from the cores. A charge counts only where our own test finds its carriers bound to the defect, and not spread through the cell or along a core. A carrier that only a hybrid's own relaxation would trap is missed.", "search": "At the core the learned potential PET-MAD made 56 relaxations, from unlike sites and from random leaps. At each charge of the main search another learned potential relaxed 36 starts. DFT relaxed 26 structures: the lowest of those and some sites picked for their strain or bonding, and at other charges its own lowest and some with a bond opened. The perfect crystal was searched likewise, with 4 in DFT.", "known_errors": "This kind of calculation missed its small check against measurements. In Si, r²SCAN binds neutral O 44% and neutral B 90% more strongly than measured, and neutral Au 53% more weakly, though measurements average over sites. A weaker check of sites, mostly against images of nitride alloys, passed with 9 of 10: in eight cases in GaN, AlN and diamond (four from one experiment) r²SCAN puts the solute on the observed side of the core, as its size alone would, and in GaN it picks the dislocation that gathers more Al, but not the one that gathers more Mg. Binding energies in other hosts, and the charge levels, are unchecked. In 15 repeats, a cell with 1.8 times the atoms changed r²SCAN's binding by 0.025 eV (3%) on average, and by up to 0.08 eV (20%) for a charged dopant in GaAs. In 5, a longer line changed it by 0.016 eV (1%) on average. In 29 random cases, two searches from different seeds, one twice as wide and neither with exchanges of atoms, gave main values within 0.05 eV in 25. For a vacancy and an interstitial in SiC they differed by 0.6 and 0.7 eV (19 and 66%). In 6 cases the energy at some charge differed by over 0.1 eV, so the other charges and the levels are less sure. On 67 bindings in 14 semiconductors, r²SCAN in VASP differed by 0.024 eV (2%) on average, and at most by 0.18 eV (43%), for Cu in InP. That leaves out five in which VASP ended in another spin state, and those in which it gave no value. In 58 tests of r²SCAN, PBEsol and RPBE on small cells, these settings gave forces within 0.5% of those at 600 eV with the default cores.", "charge": {"at_the_core": 0, "in_the_perfect_crystal": 0}, "binding_energy_eV": {"r²SCAN": 0.21, "HSE06": 0.2, "dielectric-dependent r²SCAN hybrid": 0.2}, "agreement": "All find attraction. They span 0.01 eV, or 5% of their mean size.", "by_charge": {"+2": {"r²SCAN at the core": "4 Te at 2.77–2.90 Å, 0.0 μB, but not stable while the clean core is neutral, so the core itself may hold these carriers", "r²SCAN in the perfect crystal": "leaves holes in a band"}, "+1": {"r²SCAN at the core": "4 Te at 2.77–2.89 Å, 1.0 μB, but not stable while the clean core is neutral, so the core itself may hold these carriers", "r²SCAN in the perfect crystal": "not calculated"}, "0": {"r²SCAN at the core": "4 Te at 2.80–2.96 Å, 0.0 μB", "r²SCAN in the perfect crystal": "4 Te at 2.79–2.80 Å, 0.0 μB", "binding_eV": {"r²SCAN": 0.21, "HSE06": 0.2}}, "−1": {"r²SCAN at the core": "4 Te at 2.74–3.09 Å, 1.0 μB, but not stable while the clean core is neutral, so the core itself may hold these carriers", "r²SCAN in the perfect crystal": "not calculated"}, "−2": {"r²SCAN at the core": "4 Te at 2.76–3.16 Å, 0.0 μB, but not stable while the clean core is neutral, so the core itself may hold these carriers", "r²SCAN in the perfect crystal": "leaves electrons in a band"}}, "charge_levels": {"about": "Transitions between the charges that count, in eV above the perfect crystal's valence edge, so with no shallow, hydrogen-like ones. HSE06 has only the charges that r²SCAN makes stable in or near its gap, at the core or in the crystal. The core's are given only within the window in which the clean core stays neutral, as judged by the clean array's bands and by opening or forming a bond to trap two carriers, with like trials of one. Here it's narrowed by a deeper trap, which separate runs found by relaxing a guest's charged form without the guest.", "r²SCAN": {"crystal's_gap": 1.8, "in_the_perfect_crystal": "none found", "window": [0.12, 1.45], "at_the_core": "none found", "binding_eV_with_the_Fermi_level_at_the_window's_ends": [0.21, 0.21]}, "HSE06": {"crystal's_gap": 2.24, "in_the_perfect_crystal": "none found", "window": [0.3, 1.84], "at_the_core": "none found", "binding_eV_with_the_Fermi_level_at_the_window's_ends": [0.2, 0.2]}}, "by_place": {"about": "r²SCAN's binding at each unlike place that it relaxed, with the charge 0 there and in the perfect crystal.", "columns": ["x from the core's middle (Å)", "y", "the clean site's volume (% over the crystal's)", "nearest atoms", "binding (eV)"], "rows": [[2.8, 0.1, 0.4, "4 Te at 2.80–2.96 Å", 0.21], [1.6, 3.6, 2.0, "4 Te at 2.77–2.89 Å", 0.15], [2.9, 0.2, 0.4, "4 Te at 2.85–2.90 Å", 0.12], [-3.2, -3.3, 2.9, "4 Te at 2.77–2.86 Å", 0.1], [-3.2, -3.3, 2.9, "4 Te at 2.77–2.89 Å", 0.08], [-0.8, 0.2, 12.7, "4 Te at 2.72–3.00 Å", 0.07], [-2.3, 3.8, -1.7, "4 Te at 2.78–2.83 Å", 0.02], [10.6, -10.4, 0.2, "4 Te at 2.80 Å", 0.01, "between the dislocations"]]}, "structures_in_r²SCAN": {"about": "Of the main states. Atoms are given in Å from the guest, with z along the line, and at the core y normal to {111}. The crystal's nearest neighbours are 2.65 Å apart. A Löwdin charge depends on its basis, and suits only a comparison of the two places.", "clean_core": {"period_ang": 4.32, "in_8.65_ang_of_line": {"rings_of_3_4_5_or_7_atoms": {}, "atoms_without_their_four_usual_neighbours": {"Te bonded to 3 Zn": 2, "Zn bonded to 3 Te": 2}}, "shortest_and_longest_bonds_ang": {"Zn–Te": [2.5, 2.8]}, "least_and_greatest_bond_angle_deg": [86, 134]}, "at_the_core": {"ang_from_the_core's_middle": 2.8, "clean_site's_Voronoi_volume_percent_over_the_crystal's": 0.4, "clean_site's_neighbours": {"Te": 4}, "electron's_potential_energy_at_the_clean_site_over_the_far_atoms'_eV": 0.14, "nearest_atoms": "4 Te at 2.80–2.96 Å", "ang_off_its_site": 0.13, "host_atoms_that_moved_over_0.3_bonds": 0, "Lowdin_charge_e": 1.18, "moment_added_to_the_cell_muB": 0.0, "atoms": ["Cd 0.00 0.00 0.00", "Te -2.24 -0.84 -1.46", "Te 1.58 -0.90 2.13", "Te -0.02 2.75 0.87", "Te 1.52 -0.93 -2.36", "Te -2.03 -0.81 3.05", "Zn -1.25 3.63 -1.24", "Zn -4.07 0.38 -0.28", "Zn 1.55 -3.50 1.65", "Zn -2.24 -3.42 -1.01", "Zn 0.14 -0.01 4.32", "Te 0.00 2.60 -3.50", "Zn 2.50 3.57 0.59", "Zn 0.13 -0.03 -4.40", "Zn 3.95 0.04 -2.19", "Zn 4.01 0.05 2.16", "Te -0.95 -4.33 1.19", "Zn 1.55 -3.53 -2.71"]}, "in_the_perfect_crystal": {"nearest_atoms": "4 Te at 2.79–2.80 Å", "ang_off_its_site": 0.0, "host_atoms_that_moved_over_0.3_bonds": 0, "Lowdin_charge_e": 1.19, "moment_added_to_the_cell_muB": 0.0, "relaxation_volume_from_the_cell's_pressure_ang3": 12.2, "atoms": ["Cd 0.00 0.00 0.00", "Te 1.32 -0.93 -2.28", "Te 1.32 -0.93 2.28", "Te -2.64 -0.93 0.00", "Te 0.00 2.80 0.00", "Zn 0.00 0.00 -4.36", "Zn 0.00 0.00 4.36", "Zn -3.78 0.00 -2.18", "Zn -3.78 0.00 2.18", "Zn -1.26 3.57 2.18", "Zn -1.26 3.57 -2.18", "Zn -2.52 -3.57 0.00", "Zn 2.53 3.57 0.00", "Zn 1.26 -3.57 2.18", "Zn 1.26 -3.57 -2.18", "Zn 3.79 0.00 2.18", "Zn 3.79 0.00 -2.18"]}}, "run_times": ["r²SCAN relaxation of the host alone in the dipole's cell, with a search for lower electronic states, in our DFT code (576 atoms): 56 s on one H100.", "a search of a defect's sites and shapes, with the learned potential PET-MAD, 2 runs (576 atoms): 198 to 269 s each on 16 vCPUs (AMD EPYC).", "r²SCAN relaxation of the defect in the dipole's cell, with a search for lower electronic states, in our DFT code, 26 runs (576 atoms): 53 to 222 s each on one H100.", "relaxations with a learned potential, and not DFT, 8 runs (576 atoms): 3 to 9 s each on one shared H100.", "r²SCAN relaxation of the host after the guest has left, in the dipole's cell, with a search for lower electronic states, in our DFT code, 5 runs (576 atoms): 62 to 74 s each on one H100.", "HSE06 single point of the defect in the dipole's cell, with a search for lower electronic states, in our DFT code, 4 runs (576 atoms): 125 to 136 s each on one H100.", "HSE06 single point of the host alone in the dipole's cell, with a search for lower electronic states, in our DFT code (576 atoms): 124 s on one H100.", "r²SCAN relaxation of carriers that the clean core traps, in the dipole's cell, with a search for lower electronic states, in our DFT code, 8 runs (576 atoms): 65 to 171 s each on one H100.", "HSE06 single point of carriers that the clean core traps, in the dipole's cell, with a search for lower electronic states, in our DFT code (576 atoms): 128 s on one H100.", "dielectric-dependent r²SCAN hybrid single point of the defect in the dipole's cell, with a search for lower electronic states, in our DFT code (576 atoms): 199 s on one H100.", "dielectric-dependent r²SCAN hybrid single point of the host alone in the dipole's cell, with a search for lower electronic states, in our DFT code (576 atoms): 191 s on one H100.", "r²SCAN relaxation of the host alone in the perfect supercell, with a search for lower electronic states, in our DFT code (576 atoms): 49 s on one H100.", "r²SCAN relaxation of the defect in the perfect supercell, with a search for lower electronic states, in our DFT code, 4 runs (576 atoms): 52 to 70 s each on one H100.", "HSE06 single point of the defect in the perfect supercell, with a search for lower electronic states, in our DFT code (576 atoms): 131 s on one H100.", "HSE06 single point of the host alone in the perfect supercell, with a search for lower electronic states, in our DFT code (576 atoms): 127 s on one H100.", "dielectric-dependent r²SCAN hybrid single point of the defect in the perfect supercell, with a search for lower electronic states, in our DFT code (576 atoms): 191 s on one H100.", "dielectric-dependent r²SCAN hybrid single point of the host alone in the perfect supercell, with a search for lower electronic states, in our DFT code (576 atoms): 191 s on one H100."]}